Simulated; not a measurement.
{"formula": "Zr(O2)(SO4)", "space_group": "Pnma", "property": "phonon spectrum", "method": {"name": "harmonic phonons by finite displacements in r²SCAN", "program": "Our DFT code for the forces and phonopy 4.13 for the interpolation, with our own scripts for the force constants and sums", "known_error": "In our tests of r²SCAN, 11 of 136 crystals with a measured structure had an imaginary mode, and in 7 crystals whose lowest mode was at 20i to 73i cm⁻¹, VASP's lay within 9 cm⁻¹ of it."}, "notes": ["The force constants are from frozen waves at 8 distinct wavevectors, on a superlattice that is at least 11 Å across.", "The LO–TO splitting is from Born charges and ε∞ found by perturbation theory in our DFT code with r²SCAN.", "The zone's boundary is listed only where a wave doubles the cell.", "The dispersion's lines are in the reciprocal axes of the conventional cell, and run from Γ up to the wave that doubles the primitive cell. A point with * is interpolated, which is least sure for the lowest branches, and can make a real mode imaginary. At ζ = 0 the longitudinal modes have their shift for that direction. Only the lowest and the highest modes are listed, and … stands for the rest.", "A negative frequency is an imaginary one.", "Wavevectors q are in the reciprocal axes of the conventional cell.", "The remaining notes are on the crystal's structure and ground state.", "The gap in r²SCAN is typically 20 to 30% too narrow, by our tests."], "caution": "Some of these results are doubtful; see the notes after them.", "structure": {"cell": {"a": 11.405, "b": 5.681, "c": 6.858}, "sites": [["Zr", "4c", 0.0705, 0.25, 0.1661], ["S", "4c", 0.3557, 0.25, 0.9544], ["O", "4c", 0.2525, 0.25, 0.0811], ["O", "4c", 0.4622, 0.25, 0.0749], ["O", "8d", 0.053, 0.0005, 0.9356], ["O", "8d", 0.1469, 0.5387, 0.331]], "relaxed_in": "r²SCAN", "starting_structure": "a calculated one from the Alexandria database"}, "values": {"has_imaginary_modes": true, "most_imaginary_frequency_cm-1": -112, "most_imaginary_at": "Γ", "highest_frequency_cm-1": 1281, "optical_frequencies_at_gamma_cm-1": [-112, -112, -83, -60, 69, 88, 94, 94, 105, 112, 138, 142, 146, 150, 163, 167, 170, 174, 182, 186, 191, 194, 194, 201, 206, 210, 211, 218, 219, 226, 238, 244, 247, 250, 252, 255, 258, 266, 272, 286, 291, 313, 320, 321, 338, 378, 382, 402, 406, 417, 427, 428, 433, 436, 449, 451, 461, 485, 486, 575, 589, 607, 609, 610, 613, 613, 619, 622, 623, 631, 631, 632, 633, 892, 892, 900, 900, 1087, 1096, 1096, 1096, 1111, 1113, 1114, 1116, 1119, 1121, 1125, 1131, 1150, 1199, 1218, 1279], "frequencies_at_zone_boundary_cm-1": {"q = (1/2, 0, 0)": [-112, -112, -73, -73, 46, 46, 58, 58, 72, 72, 102, 102, 123, 123, 140, 140, 157, 157, 158, 158, 192, 192, 195, 195, 197, 197, 203, 203, 220, 220, 220, 220, 228, 228, 244, 244, 247, 247, 256, 256, 269, 269, 289, 289, 319, 319, 362, 362, 380, 380, 405, 405, 420, 420, 429, 429, 444, 444, 457, 457, 485, 485, 591, 591, 608, 608, 613, 613, 614, 614, 623, 623, 631, 631, 636, 636, 892, 892, 900, 900, 1091, 1091, 1098, 1098, 1112, 1112, 1114, 1114, 1118, 1118, 1140, 1140, 1199, 1199, 1278, 1278], "q = (0, 0, 1/2)": [-110, -110, -69, -69, 70, 70, 74, 74, 84, 84, 91, 91, 109, 109, 123, 123, 161, 161, 172, 172, 178, 178, 188, 188, 199, 199, 207, 207, 219, 219, 228, 228, 231, 231, 235, 235, 253, 253, 257, 257, 265, 265, 293, 293, 324, 324, 345, 345, 381, 381, 404, 404, 425, 425, 429, 429, 440, 440, 455, 455, 485, 485, 608, 608, 609, 609, 611, 611, 617, 617, 622, 622, 633, 633, 636, 636, 892, 892, 900, 900, 1092, 1092, 1100, 1100, 1112, 1112, 1114, 1114, 1116, 1116, 1141, 1141, 1183, 1183, 1280, 1280], "q = (1/2, 0, 1/2)": [-110, -110, -72, -72, 53, 53, 73, 73, 99, 99, 106, 106, 107, 107, 109, 109, 166, 166, 167, 167, 172, 172, 188, 188, 208, 208, 216, 216, 217, 217, 218, 218, 236, 236, 245, 245, 249, 249, 256, 256, 260, 260, 292, 292, 330, 330, 335, 335, 382, 382, 404, 404, 425, 425, 430, 430, 439, 439, 455, 455, 485, 485, 608, 608, 611, 611, 613, 613, 616, 616, 620, 620, 634, 634, 635, 635, 892, 892, 900, 900, 1093, 1093, 1100, 1100, 1114, 1114, 1116, 1116, 1117, 1117, 1129, 1129, 1188, 1188, 1281, 1281], "q = (0, 1/2, 0)": [67, 67, 72, 72, 103, 103, 104, 104, 115, 115, 121, 121, 152, 152, 159, 159, 162, 162, 174, 174, 177, 177, 192, 192, 200, 200, 201, 201, 208, 208, 217, 217, 228, 228, 234, 234, 236, 236, 254, 254, 283, 283, 295, 295, 313, 313, 313, 313, 423, 423, 428, 428, 433, 433, 438, 438, 442, 442, 446, 446, 525, 525, 541, 541, 605, 605, 613, 613, 619, 619, 621, 621, 632, 632, 634, 634, 896, 896, 896, 896, 1093, 1093, 1093, 1093, 1103, 1103, 1112, 1112, 1130, 1130, 1141, 1141, 1224, 1224, 1242, 1242], "q = (0, 1/2, 1/2)": [73, 73, 82, 82, 82, 82, 111, 111, 118, 118, 119, 119, 143, 143, 151, 151, 158, 158, 174, 174, 182, 182, 194, 194, 197, 197, 205, 205, 211, 211, 214, 214, 222, 222, 231, 231, 250, 250, 253, 253, 282, 282, 286, 286, 309, 309, 323, 323, 422, 422, 424, 424, 430, 430, 434, 434, 442, 442, 444, 444, 526, 526, 528, 528, 608, 608, 609, 609, 620, 620, 629, 629, 629, 629, 635, 635, 896, 896, 896, 896, 1092, 1092, 1094, 1094, 1103, 1103, 1106, 1106, 1132, 1132, 1141, 1141, 1227, 1227, 1234, 1234], "q = (1/2, 1/2, 0)": [74, 74, 74, 74, 96, 96, 96, 96, 117, 117, 117, 117, 153, 153, 153, 153, 171, 171, 171, 171, 186, 186, 186, 186, 203, 203, 203, 203, 215, 215, 215, 215, 226, 226, 226, 226, 247, 247, 247, 247, 285, 285, 285, 285, 316, 316, 316, 316, 428, 428, 428, 428, 432, 432, 432, 432, 445, 445, 445, 445, 533, 533, 533, 533, 608, 608, 608, 608, 620, 620, 620, 620, 633, 633, 633, 633, 896, 896, 896, 896, 1093, 1093, 1093, 1093, 1107, 1107, 1107, 1107, 1134, 1134, 1134, 1134, 1234, 1234, 1234, 1234], "q = (1/2, 1/2, 1/2)": [88, 88, 88, 88, 96, 96, 96, 96, 106, 106, 106, 106, 150, 150, 150, 150, 166, 166, 166, 166, 191, 191, 191, 191, 204, 204, 204, 204, 214, 214, 214, 214, 227, 227, 227, 227, 244, 244, 244, 244, 289, 289, 289, 289, 313, 313, 313, 313, 424, 424, 424, 424, 431, 431, 431, 431, 443, 443, 443, 443, 526, 526, 526, 526, 608, 608, 608, 608, 624, 624, 624, 624, 633, 633, 633, 633, 896, 896, 896, 896, 1093, 1093, 1093, 1093, 1105, 1105, 1105, 1105, 1135, 1135, 1135, 1135, 1231, 1231, 1231, 1231]}, "dispersion_cm-1": {"(ζ, 0, 0)": {"ζ = 0": [-112, -112, -83, -60, 0, 0, 0, 69, 87, 94, 94, 105, 112, 138, 142, 146, 150, "…", 1150, 1198, 1199, 1277, 1279], "ζ = 1/4*": [-112, -112, -81, -64, 24, 30, 39, 62, 83, 85, 97, 106, 114, 133, 141, "…", 1147, 1198, 1199, 1277, 1279], "ζ = 1/2": [-112, -112, -73, -73, 46, 46, 58, 58, 72, 72, 102, 102, 123, 123, 140, 140, 157, 157, 158, 158, 192, 192, 195, 195, 197, 197, 203, 203, 220, 220, "…", 1114, 1114, 1118, 1118, 1140, 1140, 1199, 1199, 1278, 1278]}, "(0, ζ, 0)": {"ζ = 0": [-112, -112, -83, -57, 0, 0, 0, 69, 87, 94, 94, 105, 112, 138, 142, 148, 150, 163, "…", 1150, 1199, 1218, 1227, 1279], "ζ = 1/4*": [-41, 31, 46, 63, 64, 72, 80, 90, 96, 100, 114, 119, 126, 131, 140, "…", 1147, 1219, 1220, 1227, 1262], "ζ = 1/2": [67, 67, 72, 72, 103, 103, 104, 104, 115, 115, 121, 121, 152, 152, 159, 159, 162, 162, 174, 174, 177, 177, 192, 192, 200, 200, 201, 201, 208, 208, "…", 1112, 1112, 1130, 1130, 1141, 1141, 1224, 1224, 1242, 1242]}, "(0, 0, ζ)": {"ζ = 0": [-112, -112, -83, -60, 0, 0, 0, 69, 88, 94, 94, 105, 112, 138, 142, 146, 150, 163, "…", 1150, 1162, 1218, 1278, 1279], "ζ = 1/4*": [-111, -111, -75, -69, 46, 55, 62, 67, 69, 82, 96, 102, 114, 116, 130, 147, "…", 1146, 1169, 1206, 1278, 1280], "ζ = 1/2": [-110, -110, -69, -69, 70, 70, 74, 74, 84, 84, 91, 91, 109, 109, 123, 123, 161, 161, 172, 172, 178, 178, 188, 188, 199, 199, 207, 207, 219, 219, "…", 1114, 1114, 1116, 1116, 1141, 1141, 1183, 1183, 1280, 1280]}}, "density_of_states": {"bin_width_cm-1": 100, "percent_of_modes": [7, 18, 19, 6, 13, 2, 13, 0, 4, 1, 4, 9, 4], "percent_imaginary": 1.9}, "mean_frequency_cm-1": null, "zero_point_energy_meV_per_atom": null, "vibrational_entropy_J_per_K_mol_atoms": null, "isochoric_heat_capacity_J_per_K_mol_atoms": null}, "ground_state": {"method": "r²SCAN", "program": "our DFT code", "energy_above_hull_meV_per_atom": 91, "magnetic_order": "none"}, "notes_on_the_results": {"notes": ["There are imaginary modes at 4 of the 8 wavevectors that were calculated. The lowest calculated mode is 112i cm⁻¹ at Γ. It has 100% of its kinetic energy on O. O moves furthest. So the crystal would distort at 0 K, unless zero-point motion prevents it. Heat can make such a structure stable, which harmonic phonons can't show.", "The optical frequencies at Γ are without the shift of the longitudinal modes, which takes none above the highest.", "The sums over the modes don't count as values, since they need every mode to be real. With every imaginary mode, which is 1.9% of all, taken as a real one of the same size, the sums over the zone give a mean frequency of 475 cm⁻¹, a zero-point energy of 88.3 meV per atom, and at 298 K an entropy of 18.2 and a heat capacity of 16.7 J/(K·mol of atoms). The lowest gap in the spectrum runs from 644 to 892 cm⁻¹."]}, "run_times": {"this_property": ["Our DFT code, r²SCAN single point (32 atoms, 32 k-points): 42 s on 4 vCPUs (Intel Xeon).", "Our DFT code, r²SCAN single point, 118 runs: from 8 s (32 atoms, 32 k-points) to 55 s (64 atoms, 16 k-points) on 16 vCPUs, summing to 56 min.", "Our DFT code, r²SCAN DFPT permittivity and Born charges with their ground state (32 atoms, 36 k-points, further k-points of its own for the field's response): 64 s on 16 vCPUs (Intel Xeon).", "phonopy, phonon spectrum and thermal properties from given force constants (32 atoms): 8 s on 4 vCPUs (AMD EPYC).", "phonopy, phonon density of states from given force constants (32 atoms): 3 s on 4 vCPUs (AMD EPYC).", "phonopy, phonon dispersion from given force constants (32 atoms): 2 s on 4 vCPUs (AMD EPYC).", "Together these used 15 vCPU-hours."]}}